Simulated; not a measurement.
{"formula": "MgTe", "space_group": "P6_3mc", "property": "point defect", "of": {"defect": "N on Te's site"}, "method": {"name": "r²SCAN+rVV10 supercell at one k-point, searched from several starting structures in PBEsol, corrected for its size, and set against HSE06's band edges", "program": "VASP 6.6.1, with our DFT code for the band edges and the permittivity, and pydefect 0.10.1 for the correction", "known_error": "Twenty-four acceptors' levels were 0.26 eV from measured ones on average, and mostly too deep, and localised holes were up to 0.8 eV too deep; formation energies were 0.5 eV off for Schottky and Frenkel pairs, nearly all in halides, and a like calculation of neutral oxygen vacancies was 0.8 eV off."}, "notes": ["Charges from +3 to −1 were calculated, in a supercell of 48 atoms whose images lie 11.8 Å apart. There, at one mean-value k-point, away from Γ, VASP relaxed 16 defect structures with PBEsol, and then, with r²SCAN+rVV10, the best at each charge that the defect held. A relaxation stops, often at its first step in the second functional, once it is predicted to gain under 4 meV more in the first or 8 meV in the second, and that gain is counted. One that runs out of steps may have up to 50 meV left. The size correction (after Kumagai and Oba) uses a static permittivity of 7.1 to 7.5 by axis.", "The remaining notes are on the crystal's structure and ground state.", "The gap in r²SCAN+rVV10 is typically 20 to 30% too narrow, by our tests.", "With spin–orbit coupling a gap in r²SCAN+rVV10 is usually too narrow, so it needn't be nearer the real one than the gap without."], "caution": "Some of these results are doubtful; see the notes after them.", "values": {"host_band_gap_eV": 3.38, "stable_charges": [3, 0, -1], "transition_levels": [{"charges": "+3/0", "above_valence_band_eV": null, "below_conduction_band_eV": null}, {"charges": "0/-1", "above_valence_band_eV": 0.63, "below_conduction_band_eV": 2.75, "kind": "hole localised at the defect"}], "formation_energy_with_fermi_level_at_valence_band_top_eV": {"+3": 2.39, "+2": 2.57, "+1": 2.94, "0": 2.44, "-1": 3.07}, "formation_energy_with_fermi_level_in_mid_gap_eV": 1.38, "growth_for_these_energies": {"favours_the_defect": "most", "chemical_potentials_from_elements_at_0_K_eV": {"N": -1.03, "Te": -1.14}, "in_equilibrium_with": ["N₂ gas at 1000 K and 1 bar", "solid Mg₃N₂ from the Materials Project"]}, "unpaired_electrons": {"+3": 0, "0": 1, "-1": 0}, "capture_of_a_carrier": {"charge_before": 0, "captures": "electron", "zero_phonon_line_eV": 2.75, "relaxation_energy_eV": 0.84, "mean_phonon_energy_meV": 17, "huang_rhys_factor": 49.4, "classical_barrier_to_nonradiative_capture_eV": 1.09, "emission_peak_if_radiative_eV": 1.91, "emission_width_at_300_K_eV": 0.5}}, "structure": {"cell": {"a": 4.559, "c": 7.426}, "sites": [["Mg", "2b", "1/3", "2/3", 0], ["Te", "2b", "1/3", "2/3", 0.3762]], "relaxed_in": "r²SCAN+rVV10", "starting_structure": "a measured one from the Crystallography Open Database"}, "ground_state": {"method": "r²SCAN+rVV10", "program": "our DFT code", "energy_above_hull_meV_per_atom": 0, "magnetic_order": "none"}, "notes_on_the_results": {"notes": ["Aligned by the mean electrostatic potential, HSE06's valence-band top lies 0.27 eV below r²SCAN+rVV10's, and its conduction-band bottom 0.03 eV below r²SCAN+rVV10's, whose gap is 3.14 eV with the supercell's settings. These values leave out spin–orbit coupling, which narrows the ground state's gap by 0.26 eV. Unless it is said below, a deep level stays put while those edges move, so its depth changes by that edge's shift.", "The level (+3/0) isn't settled, since if the localised hole comes out too deep, it comes out too near the valence band. The crossing (+3/−1) doesn't depend on that, and lies 0.17 eV above the valence-band top. At the level (0/−1) the hole is localised on a single Te (one with 4 Mg neighbours). Its energy is taken from the orbital that it empties, in the distorted cell with that orbital filled, since r²SCAN would spread it out, and moves with the valence-band top from r²SCAN to HSE06.", "At a charge of −1, it has 4 Mg at 2.05 Å, where Te had 4 Mg at 2.79 Å, and 4 Mg atoms have moved 0.7 Å towards the defect's site. At a charge of +3, it has 1 Te at 2.08 Å and 3 Mg at 2.12 Å, where Te had 4 Mg at 2.79 Å, and lies 0.7 Å off the site, and one Te atom has moved 2.4 Å towards the defect's site. At a charge of 0 the defect has the localised hole. 71% of its orbital is on one Te, with 6% on another Te, 4.3 Å away. The first Te's 4 bonds to Mg, of 2.80 to 2.96 Å, lengthen by between 0.00 and 1.24 Å. The Te moves 0.67 Å relative to those neighbours.", "At a charge of +1 it or the atoms near it can rearrange, but the best such structure that was found misses being stable by 0.52 eV where it comes nearest: it has 3 Mg at 2.05 to 2.11 Å and 1 Te at 2.20 Å, where Te had 4 Mg at 2.79 Å, and lies 1.4 Å off the site, and one Mg atom has moved 1.6 Å away from the defect's site.", "At a charge of 0 the defect can capture an electron from the conduction-band bottom, which frees 2.75 eV. The atoms then move, by 7.8 amu^½ Å in mass-weighted distance, and give 0.84 eV to phonons, so the emission peaks at 1.91 eV. Of that relaxation, 0.11 eV is the correction for the cell's size, mostly for the ions' polarisation beyond it. The motion and its forces are only those within the cell. By the forces that set off that motion, the phonons' mean energy is 17 meV, and so the Huang–Rhys factor is 49. That makes the band 0.28 eV wide at half its height in the cold, and 0.50 eV at 300 K. The two states' parabolas cross 1.1 eV up, which is the classical barrier to capture without light. Any error in HSE06's gap passes into these energies. Stiff modes rule the phonons' mean energy, so the Huang–Rhys factor is a lower bound. In our tests in GaN, this method's emission peaks were 0.15 to 0.9 eV too low.", "These numbers aren't settled, and are only for information. Counted from the valence-band top, the runs put the level (+3/0) at 0.02 eV.", "N₂ is taken as no richer than at 1000 K and 1 bar, and all else is at 0 K. With the Fermi level less than 0.30 eV below the conduction-band bottom its energy is below zero, so it would form until it had pushed the Fermi level back.", "Only the nearest neighbours are listed, so longer bonds may be left out. HSE06 often makes so wide a gap too narrow, by a few tenths of an eV or, in the widest, by over 2 eV, so levels may lie further from one edge or both than is given, and one just inside the true gap may be missed. The edges' error also passes into the formation energies of charged states, and of those with a shallow or localised carrier."]}, "run_times": {"this_property": ["Our DFT code, r²SCAN single point, 2 runs (4 atoms): 2 s (75 k-points) and 3 s (320 k-points) on 4 vCPUs (AMD EPYC).", "Our DFT code, r²SCAN single point with band energies, 3 runs (4 atoms): from 2 s (75 k-points, bands at 3 k-points) to 5 s (75 k-points, bands at 60 k-points) on 4 vCPUs (AMD EPYC), summing to 10 s.", "Our DFT code, HSE06 single point with band energies (4 atoms, 48 k-points, bands at 3 k-points): 14 s on 16 vCPUs (Intel Xeon).", "Our DFT code, r²SCAN DFPT Γ-point phonons, permittivity and Born charges with their ground state (4 atoms, 75 k-points, 600-point k-mesh for the field's response in a reduced basis): 68 s on 4 vCPUs (AMD EPYC).", "pydefect, finite-size charge corrections, 25 runs: 2 to 4 s each on 4 vCPUs (Intel Xeon), summing to 58 s.", "Its runs, timed or not, include those on the perfect crystal, and any on an element, but not those behind its hull of competing phases."]}}